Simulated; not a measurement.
{"formula": "AgInHfS3", "space_group": "Cmcm", "property": "refractive index and optical absorption", "method": {"name": "r²SCAN by independent particles, moved to HSE06's gap, without excitons, local fields, phonons or spin–orbit coupling", "program": "dft", "known_error": "In our tests on 54 crystals with direct gaps over 1.2 eV, it missed the refractive index measured below the gap by 3% on average, while Abbe numbers were about a quarter too high, and absorption near the edge was often only half the measured."}, "notes": ["The onsets share the error of HSE06's gap. In our tests on nine compounds of Cu with an early transition metal, HSE06 was usually too wide, by 0.3 eV on average, and in two such oxides of Ag it was within 0.25.", "Coordinates of k are in the reciprocal axes of the conventional cell.", "The remaining notes are on the crystal's structure and ground state.", "r²SCAN puts Cu's and Ag's filled d levels too high, so such a compound's gap is typically 0.6 to 1.1 eV too narrow, and can close."], "caution": "Some of these results are doubtful; see the notes after them.", "structure": {"cell": {"a": 3.645, "b": 15.316, "c": 10.019}, "sites": [["Ag", "4c", 0, 0.3082, 0.25], ["In", "4c", 0, 0.6674, 0.25], ["Hf", "4a", 0, 0, 0], ["S", "4c", 0, 0.0406, 0.25], ["S", "8f", 0, 0.3871, 0.032]], "relaxed_in": "r²SCAN", "starting_structure": "a calculated one from the Open Quantum Materials Database"}, "values": {"refractive_index_at_long_wavelengths": 3.2, "electronic_permittivity": 10.2, "refractive_index_at_589_nm": 3.56, "refractive_index_at_589_nm_by_polarisation": {"along a": 3.31, "along b": 3.87, "along c": 3.59}, "birefringence_at_long_wavelengths": 0.533, "birefringence_at_589_nm": 0.564, "abbe_number": null, "onset_of_direct_absorption_at_1_per_μm_eV": 1.37, "onset_above_band_gap_eV": 0.03, "onset_of_direct_absorption_at_10_per_μm_eV": 1.48, "direct_absorption_at_589_nm_per_μm": 15, "efficiency_of_an_ideal_solar_cell_0.5_μm_thick_by_direct_absorption_percent": 32.6}, "ground_state": {"method": "r²SCAN", "program": "dft", "energy_above_hull_meV_per_atom": 71, "magnetic_order": "none"}, "notes_on_the_results": {"notes": ["Every transition is moved up by 0.33 eV, which makes the least direct gap 1.37 eV, as in HSE06. The band gap in HSE06 is 1.34 eV, and without phonons nothing is absorbed between the two.", "The transition across r²SCAN's least direct gap, at the zone-boundary point k = (0.5, 0.5, 0), is allowed: its Kane energy 2|p|²/m is 2.60 eV, as a mean over polarisations (6.9 along a, 0.94 along b and 0.00 along c).", "Some polarisation reaches 1 per μm at 1.37 eV, and at 1.57 eV all of them do, a spread of 0.20 eV. By axis, it is first reached at 1.37 eV along a, 1.39 eV along b and 1.57 eV along c.", "Up to 8 eV, the mean ε₂, smoothed by 0.1 eV, has peaks of 12 at 2.7 eV, 8.8 at 3.6 eV and 6.8 at 6.9 eV.", "Light of 589 nm lies above the direct gap, so the index there is the real part of a complex one, which we haven't tested and which can change fast with the wavelength. The mean index rises by 0.1603 from 656 to 486 nm, for an Abbe number of 16.0, which doesn't count, since the crystal absorbs at or near those wavelengths.", "Sunlight (AM1.5G) offers 35.0 mA/cm² above the band gap of 1.34 eV, of which a film 500 nm thick on a mirror, with no reflection at its front, absorbs 33.9. With only the radiative loss of a perfect absorber with that gap, a film's efficiency would be 32.6%."]}, "run_times": {"this_property": ["HSE06 single point with band energies (12 atoms, 81 k-points, bands at 8 k-points): 37 s on 16 vCPUs (AMD EPYC).", "r²SCAN single point with independent-particle optics (12 atoms, 81 k-points, 139 bands, k·p interpolation between the k-points): 77 s on 4 vCPUs (AMD EPYC).", "r²SCAN single point with independent-particle optics (12 atoms, 81 k-points, 1 k-point for the optics, 28 empty bands): 24 s on 4 vCPUs (AMD EPYC).", "Together these used 17 vCPU-minutes."]}}